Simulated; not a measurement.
{"formula": "TlSc3(BO3)4", "space_group": "R32", "property": "relaxed structure and formation energy", "method": {"name": "r²SCAN", "program": "dft", "known_error": "On oxides and halides in our tests, it missed measured formation enthalpies by 0.07 eV per atom and volumes by 1% on average. Its competing phases and elements may have used any of our builds. Put on one zero, their energies agreed within 0.13 meV per atom in nine of ten, but about one magnetic run in fifty ended in another state."}, "notes": ["A learned potential took the relaxation's first steps, and DFT finished it. No distortion of lower symmetry was looked for, except any that an order of spins or orbitals brings, so the crystal may be unstable against one.", "The values with spin–orbit coupling rest on a further run, with no atom moved. All the others leave it out.", "The hull is built from a list of measured and predicted phases of these elements, in the same method. Most of those were relaxed by a learned potential and then loosely by DFT, which in a few left the potential's cell as it was.", "In our tests the cohesive energies of 22 transition metals missed by 0.4 eV per atom on average, and a compound carries its elements' errors in proportion.", "Without spin–orbit coupling, which lowers free atoms of Tl, Pb, Bi and Po, the cohesive energy is too high.", "A label such as B1 counts that element's sites, in the structure's order.", "Our list of phases has no other structure of this formula, so none was compared.", "The gap in r²SCAN is typically 20 to 30% too narrow, by our tests."], "values": {"formation_energy_eV_per_atom": -2.859, "energy_above_hull_meV_per_atom": 21, "cohesive_energy_eV_per_atom": 6.51, "band_gap_eV": 1.69, "gap_is_direct": true, "least_direct_gap_eV": 1.69, "density_g_per_cm3": 4.42, "volume_Å3_per_atom": 10.79, "magnetic_order": "none", "formation_energy_with_spin_orbit_eV_per_atom": -2.853, "band_gap_with_spin_orbit_eV": 1.71, "least_direct_gap_with_spin_orbit_eV": 1.71, "dimensions_of_bonding": 3, "is_polar": false, "nearest_neighbours_Å": {"B–O": 1.36, "Sc–O": 2.09, "Tl–O": 2.38}, "neighbours": {"Tl": "6 O at 2.38 Å [distorted TlO₆ trigonal prism]", "Sc": "6 O (4 at 2.09 and 2 at 2.10 Å) [ScO₆ octahedron, angles 76 to 103°]", "B1 and B2": "3 O at 1.36 to 1.38 Å", "O1 and O2": "1 B at 1.36 to 1.37 Å and 2 Sc at 2.09 to 2.10 Å", "O3": "1 B at 1.38 Å, 1 Sc at 2.09 Å (B–O–Sc 130°) and 1 Tl at 2.38 Å"}, "shortest_distances_of_other_pairs_Å": {"Sc–Sc": 3.32, "Tl–Sc": 3.87}, "lowest_mixture_of_other_formulas": [{"formula": "ScBO3", "space_group": "R-3c", "share_of_atoms": 0.75, "formation_energy_eV_per_atom": -3.273, "structure_is_from": "the Materials Project"}, {"formula": "TlBO3", "space_group": "R-3c", "share_of_atoms": 0.25, "formation_energy_eV_per_atom": -1.704, "structure_is_by_analogy": true}], "energy_above_that_mixture_meV_per_atom": 21}, "structure": {"cell": {"a": 9.768, "c": 7.836}, "sites": [["Tl", "3a", 0, 0, 0], ["Sc", "9d", 0.546, 0, 0], ["B", "3b", 0, 0, 0.5], ["B", "9e", 0.4571, 0, 0.5], ["O", "9e", 0.5962, 0, 0.5], ["O", "9e", 0.8597, 0, 0.5], ["O", "18f", 0.0162, 0.2069, 0.1745]], "relaxed_in": "r²SCAN", "before_relaxation": {"source": "a calculated one from the Alexandria database", "space_group": "R32", "cell": {"a": 9.858, "c": 7.937}, "sites": [["Tl", "3a", 0, 0, 0], ["Sc", "9d", 0.5465, 0, 0], ["B", "3b", 0, 0, 0.5], ["B", "9e", 0.4571, 0, 0.5], ["O", "9e", 0.5961, 0, 0.5], ["O", "9e", 0.8598, 0, 0.5], ["O", "18f", 0.0162, 0.2078, 0.1757]]}}, "notes_on_the_results": {"notes": ["Through its 6 O, Tl shares corners with 6 Sc and 6 B. Through its 6 O, Sc shares edges with 2 Sc, and corners with 2 Tl and 6 B. Through its 3 O, B1 shares corners with 6 Sc. Through its 3 O, B2 shares corners with 2 Tl and 4 Sc.", "The formation energy is relative to hcp Tl, hcp Sc (ferromagnetic in r²SCAN, unlike the real metal; the moments lower that metal by about 40 meV per Sc atom), α-rhombohedral B and O₂ molecules.", "No moments survive from a start with parallel spins.", "The band gap is direct, at Γ."]}, "run_times": {"relaxation_and_ground_state": ["The learned potential PET-MAD, first guess at the structure, which DFT may not use (20 atoms): 15 s on 4 vCPUs (AMD EPYC).", "r²SCAN single point, 3 runs (20 atoms): from 18 s (28 k-points) to 29 s (54 k-points, spin-polarised) on 4 vCPUs (Intel Xeon), summing to 72 s.", "r²SCAN relaxation (20 atoms, 54 k-points, 4 steps): 27 s on 4 vCPUs (Intel Xeon).", "r²SCAN single point with band energies (20 atoms, 54 k-points, bands at 56 k-points): 7 s on 16 vCPUs (AMD EPYC).", "r²SCAN single point with band energies (20 atoms, 54 k-points, bands at 10 k-points): 19 s on 4 vCPUs (Intel Xeon).", "r²SCAN+SOC single point with band energies (20 atoms, 28 k-points, bands at 8 k-points): 10 s on 16 vCPUs (Intel Xeon).", "Together these used 13 vCPU-minutes."]}}